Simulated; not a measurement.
{"formula": "MgNi2In2", "space_group": "P-3m1", "property": "optical response and colour of a metal", "method": {"name": "r²SCAN", "program": "dft", "known_error": "In our tests on 21 metals, its reflectance near 633 nm missed the measured one by 4 percentage points in the median, but by 19 to 28 in copper, TiN and AuAl₂, and in an earlier test by 38 in VN."}, "notes": ["The spectrum is that of independent particles, without local fields or spin–orbit coupling. The free electrons' damping isn't calculated, but taken as 0.1 eV. The transitions between bands are smeared by 0.1 eV, and their lifetimes, which would smooth peaks and dips, are left out.", "A reflectance is a flat surface's at normal incidence, and the colour is that of its mirror reflection in daylight. They and ε are means over polarisations. The film is free-standing and has that mean ε, and the sunlight is AM1.5G. The sphere is far smaller than the wavelength, and a value for a range is a mean over photon energy. The dip is the lowest clear local minimum from 390 to 750 nm, and its place is only rough.", "The lowest plasmon is taken as the first energy at which ε₁ rises through zero with an ε₂ under 2, or under 5 if that zero is sharp. The strongest peak of energy loss can lie far higher. Over 8 eV ε₁ often grazes zero, so the plasmon can be many eV wide, and another zero could have counted. Its energy hasn't been tested against measurement."], "caution": "The crystal's structure or ground state is in some doubt; see the notes after the results.", "values": {"unscreened_plasma_energy_of_free_electrons_eV": 5.68, "least_unscreened_plasma_energy_over_polarisations_eV": 5.63, "polarisation_of_plasmon_and_onset": "none, as they are those of the mean ε", "lowest_plasmon_eV": 12.78, "interband_onset_eV": null, "reflectance_percent": {"450 nm": 48, "550 nm": 45, "633 nm": 39, "650 nm": 40}, "permittivity_at_633_nm": {"ε1": 3.0, "ε2": 9.5}, "dip_in_reflectance": {"wavelength_nm": 630, "reflectance_percent": 39}, "interband_ε2": {"0.5 eV": 16, "0.75 eV": 23, "1 eV": 14, "1.25 eV": 15, "1.5 eV": 12, "2 eV": 9.3, "3 eV": 14, "5 eV": 7.7}, "colour_CIELAB": {"L*": 73, "a*": -5, "b*": -4, "C*": 7}, "sunlight_absorbed_by_an_opaque_piece_percent": 43, "daylight_through_a_10_nm_film_percent": 31, "width_of_hyperbolic_range_eV": 0.0, "absorption_of_a_small_sphere_in_water_um2_per_um3": {"400 to 700 nm": 16, "700 to 1350 nm": 9.4}, "mean_interband_ε2_from_800_to_2500_nm": 16}, "structure": {"cell": {"a": 4.34, "c": 5.229}, "sites": [["Mg", "1a", 0, 0, 0], ["Ni", "2d", "1/3", "2/3", 0.1436], ["In", "2d", "1/3", "2/3", 0.6535]], "relaxed_in": "r²SCAN", "starting_structure": "a guess, made by putting other elements into another crystal's structure, and relaxing or resizing it with learned potentials"}, "ground_state": {"method": "r²SCAN", "program": "dft", "energy_above_hull_meV_per_atom": 4, "magnetic_order": "none"}, "notes_on_the_results": {"notes": ["The free electrons' plasma energy is 5.68 eV (5.6 across c and 5.8 along c). The mean ε₁ first rises through zero at 1.82 eV, but with an ε₂ of 10 that is too damped to count as a plasmon. The lowest zero that is sharp, or has little loss, is the plasmon at 12.78 eV.", "Up to 8 eV, the mean ε₂ of the transitions between bands has a local peak of 18 at 2.4 eV. It is already over 1 at 0.3 eV, the lowest energy that is looked at, so no onset is given. A clear window, in which it stays under 1 just above the plasmon, is looked for only where the plasmon lies under 5 eV.", "At 633 nm, by axis, ε is 0.20 + 11i across c and 8.7 + 6.8i along c. Depending on the polarisation, it reflects 43% across c and 31% along c, a contrast of 12 points.", "Between 0.5 and 5 eV, a small sphere of it in water absorbs with its most prominent peak at 1.70 eV, where its cross-section for each volume is 17 μm² per μm³ and ε is −0.31 + 7.2i for the polarisation that absorbs most. By 5 eV that cross-section has risen further, to 68. The sphere's plasmon needs ε₁ near −3.5 and a small ε₂.", "From 2.60 eV to 3.19 eV, ε₁ is negative for one polarisation and positive for another, and that is the widest of several such stretches. But to count as hyperbolic it has to be larger in size than ε₂ in both, and no such range is 0.05 eV wide. Within that stretch it comes nearest at 2.84 eV, where ε is 1.5 + 12i across c and −3.5 + 18i along c.", "The remaining notes are on the crystal's structure and ground state.", "Learned potentials relaxed some other structures of this formula and put them higher, and DFT didn't calculate them, so one may still be lower."]}, "run_times": {"this_property": ["r²SCAN single point with independent-particle optics (5 atoms, 900 k-points, 73 bands, k·p interpolation between the k-points): 60 s on 4 vCPUs (AMD EPYC)."]}}